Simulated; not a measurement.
{"series": "On surfaces of HfF₄, SiHCl(CH₃)₂ hands one Cl to a metal atom, and leaves with one of the surface's halogen atoms", "what_changes": "the face or the site", "about": "These values are gathered from the members' own records, and the series may have further members that aren't given here. A pair of members is compared in the methods that have both. The methods disagree on it if two put it in opposite orders, each by more than any stated margin, and it's otherwise too close to tell if one is within that margin. Signs are counted likewise. A percentage is null where the mean size is within the margin. Agreement between methods doesn't show that they're right.", "quantities": [{"quantity": "the barrier from the lowest earlier minimum on the surface to the saddle, in eV", "methods_and_checks": ["A model of a step in thermal atomic layer etching. Materials and reagents are varied systematically, so this pair needn't be a known or workable etch. A star marks what is bound to the surface. Each gas is the one written molecule, though some would condense or form dimers, as those of Al and Ga do strongly. Plane-wave PAW DFT on slabs in the DFT code, with no zero-point terms. A learned potential proposed the structures, r²SCAN+rVV10 converged them, and any other method is a single point on those. This sort missed our check against the temperatures at which chlorosilanes begin to exchange Cl for F on fluoride powders, which tests only an order. Over 14 cases, the path's highest point over the free reagent in r²SCAN+rVV10 put 16 of 22 like pairs (73%) in the measured order, where the mark was 75% and chance gives 50%. No other reagent or sort of surface was tested. Si(CH₃)₄, which doesn't react, lay above SiCl₄ on 5 of the 5 fluorides that have both values, where the mark was 5 of 6. No single step's measured barrier was found. RPBE has no dispersion term, so can put a state that dispersion binds, as it does a large adsorbed molecule, far too high. The methods' agreement is therefore also counted without it. A search with twice the effort and another seed led DFT to a highest saddle or a product over 0.1 eV lower in 8 of 28 repeated cases (by up to 1.19 eV), and to another sort of outcome in 3. On bare oxides alone, it found a lower one in 4 of 7. "], "members": [{"member": "HfF₄(100)", "note": "F* + SiHCl(CH₃)₂ → Cl* + SiHF(CH₃)₂. Si goes to a terminal F of the same Hf atom.", "r²SCAN+rVV10": 0.85, "HSE06-D3(BJ)": 0.84, "rev-vdW-DF2": 0.8, "RPBE": 0.76, "ωB97M-V": 0.86}, {"member": "HfF₄(100) with one added HfF₄ unit", "note": "F* + SiHCl(CH₃)₂ → Cl* + SiHF(CH₃)₂. Si goes to a terminal F of the same Hf atom. Its starting surface lies 0.1 eV above its lowest form. Its own record lists a doubt. It counts from the gas bound at another site.", "r²SCAN+rVV10": 0.84, "HSE06-D3(BJ)": 0.83, "rev-vdW-DF2": 0.74, "RPBE": 0.38, "ωB97M-V": 0.85}, {"member": "amorphous HfF₄", "note": "F* + SiHCl(CH₃)₂ → Cl* + SiHF(CH₃)₂. Si goes to a terminal F of the same Hf atom. Its own record lists a doubt.", "r²SCAN+rVV10": 0.62, "HSE06-D3(BJ)": 0.61, "rev-vdW-DF2": 0.57, "RPBE": 0.58, "ωB97M-V": 0.64}], "agreement": {"margin": 0.03, "all methods but RPBE": {"on_each_member's_sign": {"agree": 3, "disagree": 0}, "on_each_pair's_order": {"agree": 2, "disagree": 0, "too_close_to_tell": 1}}, "all methods": {"on_each_member's_sign": {"agree": 3, "disagree": 0}, "on_each_pair's_order": {"agree": 1, "disagree": 1, "too_close_to_tell": 1}}, "HSE06-D3(BJ) against r²SCAN+rVV10": {"on_each_member's_sign": {"agree": 3, "disagree": 0}, "on_each_pair's_order": {"agree": 2, "disagree": 0, "too_close_to_tell": 1}, "mean_difference": -0.01, "mean_absolute_difference_as_percent_of_the_mean_size": 1.3, "mean_absolute_difference_in_changes_between_members_as_percent_of_their_mean_size": 0.0}, "rev-vdW-DF2 against r²SCAN+rVV10": {"on_each_member's_sign": {"agree": 3, "disagree": 0}, "on_each_pair's_order": {"agree": 2, "disagree": 0, "too_close_to_tell": 1}, "mean_difference": -0.0667, "mean_absolute_difference_as_percent_of_the_mean_size": 8.7, "mean_absolute_difference_in_changes_between_members_as_percent_of_their_mean_size": 21.7}, "ωB97M-V against r²SCAN+rVV10": {"on_each_member's_sign": {"agree": 3, "disagree": 0}, "on_each_pair's_order": {"agree": 2, "disagree": 0, "too_close_to_tell": 1}, "mean_difference": 0.0133, "mean_absolute_difference_as_percent_of_the_mean_size": 1.7, "mean_absolute_difference_in_changes_between_members_as_percent_of_their_mean_size": 4.3}, "RPBE against r²SCAN+rVV10": {"on_each_member's_sign": {"agree": 3, "disagree": 0}, "on_each_pair's_order": {"agree": 1, "disagree": 1, "too_close_to_tell": 1}, "mean_difference": -0.197, "mean_absolute_difference_as_percent_of_the_mean_size": 25.5, "mean_absolute_difference_in_changes_between_members_as_percent_of_their_mean_size": 182.6}}}, {"quantity": "the largest rise on the whole way from the reactants to the products, any desorption included, in eV", "methods_and_checks": ["A model of a step in thermal atomic layer etching. Materials and reagents are varied systematically, so this pair needn't be a known or workable etch. A star marks what is bound to the surface. Each gas is the one written molecule, though some would condense or form dimers, as those of Al and Ga do strongly. Plane-wave PAW DFT on slabs in the DFT code, with no zero-point terms. A learned potential proposed the structures, r²SCAN+rVV10 converged them, and any other method is a single point on those. This sort missed our check against the temperatures at which chlorosilanes begin to exchange Cl for F on fluoride powders, which tests only an order. Over 14 cases, the path's highest point over the free reagent in r²SCAN+rVV10 put 16 of 22 like pairs (73%) in the measured order, where the mark was 75% and chance gives 50%. No other reagent or sort of surface was tested. Si(CH₃)₄, which doesn't react, lay above SiCl₄ on 5 of the 5 fluorides that have both values, where the mark was 5 of 6. No single step's measured barrier was found. RPBE has no dispersion term, so can put a state that dispersion binds, as it does a large adsorbed molecule, far too high. The methods' agreement is therefore also counted without it. A search with twice the effort and another seed led DFT to a highest saddle or a product over 0.1 eV lower in 8 of 28 repeated cases (by up to 1.19 eV), and to another sort of outcome in 3. On bare oxides alone, it found a lower one in 4 of 7. "], "members": [{"member": "HfF₄(100)", "note": "F* + SiHCl(CH₃)₂ → Cl* + SiHF(CH₃)₂. Si goes to a terminal F of the same Hf atom. In r²SCAN+rVV10 it is the leaving molecule's desorption (with any later settling of the surface), after the exchange, from the most strongly bound state that a separate search found, into which no path was calculated. Along the path alone it's 0.90 eV.", "r²SCAN+rVV10": 1.23, "HSE06-D3(BJ)": 1.15, "rev-vdW-DF2": 0.98, "RPBE": 1.0, "ωB97M-V": 1.27}, {"member": "HfF₄(100) with one added HfF₄ unit", "note": "F* + SiHCl(CH₃)₂ → Cl* + SiHF(CH₃)₂. Si goes to a terminal F of the same Hf atom. Its starting surface lies 0.1 eV above its lowest form. In r²SCAN+rVV10 it is the leaving molecule's desorption (with any later settling of the surface), after the exchange, from the most strongly bound state that was found, into which no path was calculated. Along the path alone it's 0.90 eV. Its own record lists a doubt.", "r²SCAN+rVV10": 1.27, "HSE06-D3(BJ)": 1.17, "rev-vdW-DF2": 0.97, "RPBE": 0.69, "ωB97M-V": 1.28}, {"member": "amorphous HfF₄", "note": "F* + SiHCl(CH₃)₂ → Cl* + SiHF(CH₃)₂. Si goes to a terminal F of the same Hf atom. Its own record lists a doubt.", "r²SCAN+rVV10": 0.86, "HSE06-D3(BJ)": 0.79, "rev-vdW-DF2": 0.64, "RPBE": 0.75, "ωB97M-V": 0.9}], "agreement": {"margin": 0.03, "all methods but RPBE": {"on_each_member's_sign": {"agree": 3, "disagree": 0}, "on_each_pair's_order": {"agree": 2, "disagree": 0, "too_close_to_tell": 1}}, "all methods": {"on_each_member's_sign": {"agree": 3, "disagree": 0}, "on_each_pair's_order": {"agree": 1, "disagree": 2}}, "HSE06-D3(BJ) against r²SCAN+rVV10": {"on_each_member's_sign": {"agree": 3, "disagree": 0}, "on_each_pair's_order": {"agree": 2, "disagree": 0, "too_close_to_tell": 1}, "mean_difference": -0.0833, "mean_absolute_difference_as_percent_of_the_mean_size": 7.4, "mean_absolute_difference_in_changes_between_members_as_percent_of_their_mean_size": 7.3}, "rev-vdW-DF2 against r²SCAN+rVV10": {"on_each_member's_sign": {"agree": 3, "disagree": 0}, "on_each_pair's_order": {"agree": 2, "disagree": 0, "too_close_to_tell": 1}, "mean_difference": -0.257, "mean_absolute_difference_as_percent_of_the_mean_size": 22.9, "mean_absolute_difference_in_changes_between_members_as_percent_of_their_mean_size": 19.5}, "ωB97M-V against r²SCAN+rVV10": {"on_each_member's_sign": {"agree": 3, "disagree": 0}, "on_each_pair's_order": {"agree": 2, "disagree": 0, "too_close_to_tell": 1}, "mean_difference": 0.03, "mean_absolute_difference_as_percent_of_the_mean_size": 2.7, "mean_absolute_difference_in_changes_between_members_as_percent_of_their_mean_size": 7.3}, "RPBE against r²SCAN+rVV10": {"on_each_member's_sign": {"agree": 3, "disagree": 0}, "on_each_pair's_order": {"agree": 1, "disagree": 2}, "mean_difference": -0.307, "mean_absolute_difference_as_percent_of_the_mean_size": 27.4, "mean_absolute_difference_in_changes_between_members_as_percent_of_their_mean_size": 114.6}}}, {"quantity": "the saddle's energy from the gas, in eV", "methods_and_checks": ["A model of a step in thermal atomic layer etching. Materials and reagents are varied systematically, so this pair needn't be a known or workable etch. A star marks what is bound to the surface. Each gas is the one written molecule, though some would condense or form dimers, as those of Al and Ga do strongly. Plane-wave PAW DFT on slabs in the DFT code, with no zero-point terms. A learned potential proposed the structures, r²SCAN+rVV10 converged them, and any other method is a single point on those. This sort missed our check against the temperatures at which chlorosilanes begin to exchange Cl for F on fluoride powders, which tests only an order. Over 14 cases, the path's highest point over the free reagent in r²SCAN+rVV10 put 16 of 22 like pairs (73%) in the measured order, where the mark was 75% and chance gives 50%. No other reagent or sort of surface was tested. Si(CH₃)₄, which doesn't react, lay above SiCl₄ on 5 of the 5 fluorides that have both values, where the mark was 5 of 6. No single step's measured barrier was found. RPBE has no dispersion term, so can put a state that dispersion binds, as it does a large adsorbed molecule, far too high. The methods' agreement is therefore also counted without it. A search with twice the effort and another seed led DFT to a highest saddle or a product over 0.1 eV lower in 8 of 28 repeated cases (by up to 1.19 eV), and to another sort of outcome in 3. On bare oxides alone, it found a lower one in 4 of 7. "], "members": [{"member": "HfF₄(100)", "note": "F* + SiHCl(CH₃)₂ → Cl* + SiHF(CH₃)₂. Si goes to a terminal F of the same Hf atom.", "r²SCAN+rVV10": -0.17, "HSE06-D3(BJ)": -0.12, "rev-vdW-DF2": 0.0, "RPBE": 1.0, "ωB97M-V": -0.2}, {"member": "HfF₄(100) with one added HfF₄ unit", "note": "F* + SiHCl(CH₃)₂ → Cl* + SiHF(CH₃)₂. Si goes to a terminal F of the same Hf atom. Its starting surface lies 0.1 eV above its lowest form. Its own record lists a doubt.", "r²SCAN+rVV10": -0.2, "HSE06-D3(BJ)": -0.15, "rev-vdW-DF2": -0.05, "RPBE": 0.69, "ωB97M-V": -0.21}, {"member": "amorphous HfF₄", "note": "F* + SiHCl(CH₃)₂ → Cl* + SiHF(CH₃)₂. Si goes to a terminal F of the same Hf atom. Its own record lists a doubt.", "r²SCAN+rVV10": -0.26, "HSE06-D3(BJ)": -0.24, "rev-vdW-DF2": -0.12, "RPBE": 0.75, "ωB97M-V": -0.24}], "agreement": {"margin": 0.03, "all methods but RPBE": {"on_each_member's_sign": {"agree": 2, "disagree": 0, "too_close_to_tell": 1}, "on_each_pair's_order": {"agree": 1, "disagree": 0, "too_close_to_tell": 2}}, "all methods": {"on_each_member's_sign": {"agree": 0, "disagree": 3}, "on_each_pair's_order": {"agree": 1, "disagree": 1, "too_close_to_tell": 1}}, "HSE06-D3(BJ) against r²SCAN+rVV10": {"on_each_member's_sign": {"agree": 3, "disagree": 0}, "on_each_pair's_order": {"agree": 2, "disagree": 0, "too_close_to_tell": 1}, "mean_difference": 0.04, "mean_absolute_difference_as_percent_of_the_mean_size": 19.0, "mean_absolute_difference_in_changes_between_members_as_percent_of_their_mean_size": 33.3}, "rev-vdW-DF2 against r²SCAN+rVV10": {"on_each_member's_sign": {"agree": 2, "disagree": 0, "too_close_to_tell": 1}, "on_each_pair's_order": {"agree": 2, "disagree": 0, "too_close_to_tell": 1}, "mean_difference": 0.153, "mean_absolute_difference_as_percent_of_the_mean_size": 73.0, "mean_absolute_difference_in_changes_between_members_as_percent_of_their_mean_size": 33.3}, "ωB97M-V against r²SCAN+rVV10": {"on_each_member's_sign": {"agree": 3, "disagree": 0}, "on_each_pair's_order": {"agree": 1, "disagree": 0, "too_close_to_tell": 2}, "mean_difference": -0.00667, "mean_absolute_difference_as_percent_of_the_mean_size": 9.5, "mean_absolute_difference_in_changes_between_members_as_percent_of_their_mean_size": 55.6}, "RPBE against r²SCAN+rVV10": {"on_each_member's_sign": {"agree": 0, "disagree": 3}, "on_each_pair's_order": {"agree": 1, "disagree": 1, "too_close_to_tell": 1}, "mean_difference": 1.02, "mean_absolute_difference_as_percent_of_the_mean_size": 487.3, "mean_absolute_difference_in_changes_between_members_as_percent_of_their_mean_size": 311.1}}}, {"quantity": "the adsorption energy, in eV", "methods_and_checks": ["A model of a step in thermal atomic layer etching. Materials and reagents are varied systematically, so this pair needn't be a known or workable etch. A star marks what is bound to the surface. Each gas is the one written molecule, though some would condense or form dimers, as those of Al and Ga do strongly. Plane-wave PAW DFT on slabs in the DFT code, with no zero-point terms. A learned potential proposed the structures, r²SCAN+rVV10 converged them, and any other method is a single point on those. This sort missed our check against the temperatures at which chlorosilanes begin to exchange Cl for F on fluoride powders, which tests only an order. Over 14 cases, the path's highest point over the free reagent in r²SCAN+rVV10 put 16 of 22 like pairs (73%) in the measured order, where the mark was 75% and chance gives 50%. No other reagent or sort of surface was tested. Si(CH₃)₄, which doesn't react, lay above SiCl₄ on 5 of the 5 fluorides that have both values, where the mark was 5 of 6. No single step's measured barrier was found. RPBE has no dispersion term, so can put a state that dispersion binds, as it does a large adsorbed molecule, far too high. The methods' agreement is therefore also counted without it. A search with twice the effort and another seed led DFT to a highest saddle or a product over 0.1 eV lower in 8 of 28 repeated cases (by up to 1.19 eV), and to another sort of outcome in 3. On bare oxides alone, it found a lower one in 4 of 7. "], "members": [{"member": "HfF₄(100)", "note": "F* + SiHCl(CH₃)₂ → Cl* + SiHF(CH₃)₂.", "r²SCAN+rVV10": -1.02, "HSE06-D3(BJ)": -0.95, "rev-vdW-DF2": -0.79, "RPBE": 0.24, "ωB97M-V": -1.06}, {"member": "HfF₄(100) with one added HfF₄ unit", "note": "F* + SiHCl(CH₃)₂ → Cl* + SiHF(CH₃)₂. Its starting surface lies 0.1 eV above its lowest form. Its own record lists a doubt.", "r²SCAN+rVV10": -1.04, "HSE06-D3(BJ)": -0.98, "rev-vdW-DF2": -0.79, "RPBE": 0.3, "ωB97M-V": -1.06}, {"member": "amorphous HfF₄", "note": "F* + SiHCl(CH₃)₂ → Cl* + SiHF(CH₃)₂. Its own record lists a doubt.", "r²SCAN+rVV10": -0.88, "HSE06-D3(BJ)": -0.84, "rev-vdW-DF2": -0.69, "RPBE": 0.17, "ωB97M-V": -0.88}], "agreement": {"margin": 0.03, "all methods but RPBE": {"on_each_member's_sign": {"agree": 3, "disagree": 0}, "on_each_pair's_order": {"agree": 2, "disagree": 0, "too_close_to_tell": 1}}, "all methods": {"on_each_member's_sign": {"agree": 0, "disagree": 3}, "on_each_pair's_order": {"agree": 0, "disagree": 2, "too_close_to_tell": 1}}, "HSE06-D3(BJ) against r²SCAN+rVV10": {"on_each_member's_sign": {"agree": 3, "disagree": 0}, "on_each_pair's_order": {"agree": 2, "disagree": 0, "too_close_to_tell": 1}, "mean_difference": 0.0567, "mean_absolute_difference_as_percent_of_the_mean_size": 5.8, "mean_absolute_difference_in_changes_between_members_as_percent_of_their_mean_size": 18.8}, "rev-vdW-DF2 against r²SCAN+rVV10": {"on_each_member's_sign": {"agree": 3, "disagree": 0}, "on_each_pair's_order": {"agree": 2, "disagree": 0, "too_close_to_tell": 1}, "mean_difference": 0.223, "mean_absolute_difference_as_percent_of_the_mean_size": 22.8, "mean_absolute_difference_in_changes_between_members_as_percent_of_their_mean_size": 37.5}, "ωB97M-V against r²SCAN+rVV10": {"on_each_member's_sign": {"agree": 3, "disagree": 0}, "on_each_pair's_order": {"agree": 2, "disagree": 0, "too_close_to_tell": 1}, "mean_difference": -0.02, "mean_absolute_difference_as_percent_of_the_mean_size": 2.0, "mean_absolute_difference_in_changes_between_members_as_percent_of_their_mean_size": 25.0}, "RPBE against r²SCAN+rVV10": {"on_each_member's_sign": {"agree": 0, "disagree": 3}, "on_each_pair's_order": {"agree": 0, "disagree": 2, "too_close_to_tell": 1}, "mean_difference": 1.22, "mean_absolute_difference_as_percent_of_the_mean_size": 124.1, "mean_absolute_difference_in_changes_between_members_as_percent_of_their_mean_size": 181.2}}}, {"quantity": "the reaction energy, in eV", "methods_and_checks": ["A model of a step in thermal atomic layer etching. Materials and reagents are varied systematically, so this pair needn't be a known or workable etch. A star marks what is bound to the surface. Each gas is the one written molecule, though some would condense or form dimers, as those of Al and Ga do strongly. Plane-wave PAW DFT on slabs in the DFT code, with no zero-point terms. A learned potential proposed the structures, r²SCAN+rVV10 converged them, and any other method is a single point on those. This sort missed our check against the temperatures at which chlorosilanes begin to exchange Cl for F on fluoride powders, which tests only an order. Over 14 cases, the path's highest point over the free reagent in r²SCAN+rVV10 put 16 of 22 like pairs (73%) in the measured order, where the mark was 75% and chance gives 50%. No other reagent or sort of surface was tested. Si(CH₃)₄, which doesn't react, lay above SiCl₄ on 5 of the 5 fluorides that have both values, where the mark was 5 of 6. No single step's measured barrier was found. RPBE has no dispersion term, so can put a state that dispersion binds, as it does a large adsorbed molecule, far too high. The methods' agreement is therefore also counted without it. A search with twice the effort and another seed led DFT to a highest saddle or a product over 0.1 eV lower in 8 of 28 repeated cases (by up to 1.19 eV), and to another sort of outcome in 3. On bare oxides alone, it found a lower one in 4 of 7. "], "members": [{"member": "HfF₄(100)", "note": "F* + SiHCl(CH₃)₂ → Cl* + SiHF(CH₃)₂.", "r²SCAN+rVV10": -0.15, "HSE06-D3(BJ)": -0.15, "rev-vdW-DF2": -0.11, "RPBE": 0.03, "ωB97M-V": -0.16}, {"member": "HfF₄(100) with one added HfF₄ unit", "note": "F* + SiHCl(CH₃)₂ → Cl* + SiHF(CH₃)₂. The surfaces before and after are each in the lowest form that was found with the ligand on that atom, and not the path's own. Any moves count from a rebuilt surface, 0.09 eV below the prepared one in r²SCAN+rVV10, in which the Hf atom has 6 F as neighbours. r²SCAN+rVV10 chose those forms, and in rev-vdW-DF2, RPBE and HSE06-D3(BJ) the path's own starting surface is lower, and in rev-vdW-DF2 and RPBE the path's own product is lower. Its own record lists a doubt.", "r²SCAN+rVV10": -0.17, "rev-vdW-DF2": -0.11, "RPBE": -0.04, "HSE06-D3(BJ)": -0.16, "ωB97M-V": -0.16}, {"member": "amorphous HfF₄", "note": "F* + SiHCl(CH₃)₂ → Cl* + SiHF(CH₃)₂. Its own record lists a doubt.", "r²SCAN+rVV10": -0.21, "HSE06-D3(BJ)": -0.2, "rev-vdW-DF2": -0.15, "RPBE": 0.0, "ωB97M-V": -0.21}], "agreement": {"margin": 0.03, "all methods but RPBE": {"on_each_member's_sign": {"agree": 3, "disagree": 0}, "on_each_pair's_order": {"agree": 2, "disagree": 0, "too_close_to_tell": 1}}, "all methods": {"on_each_member's_sign": {"agree": 1, "disagree": 0, "too_close_to_tell": 2}, "on_each_pair's_order": {"agree": 0, "disagree": 1, "too_close_to_tell": 2}}, "HSE06-D3(BJ) against r²SCAN+rVV10": {"on_each_member's_sign": {"agree": 3, "disagree": 0}, "on_each_pair's_order": {"agree": 2, "disagree": 0, "too_close_to_tell": 1}, "mean_difference": 0.00667, "mean_absolute_difference_as_percent_of_the_mean_size": 3.8, "mean_absolute_difference_in_changes_between_members_as_percent_of_their_mean_size": 16.7}, "rev-vdW-DF2 against r²SCAN+rVV10": {"on_each_member's_sign": {"agree": 3, "disagree": 0}, "on_each_pair's_order": {"agree": 2, "disagree": 0, "too_close_to_tell": 1}, "mean_difference": 0.0533, "mean_absolute_difference_as_percent_of_the_mean_size": 30.2, "mean_absolute_difference_in_changes_between_members_as_percent_of_their_mean_size": 33.3}, "ωB97M-V against r²SCAN+rVV10": {"on_each_member's_sign": {"agree": 3, "disagree": 0}, "on_each_pair's_order": {"agree": 2, "disagree": 0, "too_close_to_tell": 1}, "mean_difference": 0.0, "mean_absolute_difference_as_percent_of_the_mean_size": 3.8, "mean_absolute_difference_in_changes_between_members_as_percent_of_their_mean_size": 33.3}, "RPBE against r²SCAN+rVV10": {"on_each_member's_sign": {"agree": 1, "disagree": 0, "too_close_to_tell": 2}, "on_each_pair's_order": {"agree": 0, "disagree": 1, "too_close_to_tell": 2}, "mean_difference": 0.173, "mean_absolute_difference_as_percent_of_the_mean_size": 98.1, "mean_absolute_difference_in_changes_between_members_as_percent_of_their_mean_size": 133.3}}}]}